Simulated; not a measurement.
{"formula": "Ti2Si", "space_group": "I4/mcm", "property": "surface energy and work function", "of": {"face": "(1 0 0)", "termination": "Ti, with Si at 0.94 Å beneath it as cut"}, "method": {"name": "r²SCAN on a slab", "program": "dft", "known_error": "In our r²SCAN tests, work functions were 0.2 eV too low on average and up to 0.7 (37 faces of 16 crystals), and five elements' mean surface energies within 21% of measurement; compounds' are untested."}, "notes": ["The surface stress is rough: in our test on one face of a metal, it went from 0.8 to 1.9 N/m with the mesh and the thickness.", "The cut breaks 39.8 Ti–Ti (2.97 to 3.29 Å) and 26.5 Ti–Si (2.63 Å) bonds per nm², for the two new faces together.", "The slab is bare and stoichiometric. A learned potential (PET-OMat) chose its cut and starting positions, from which r²SCAN relaxed it. A reconstruction may have been missed, and no other thickness was tried."], "structure": {"cell": {"a": 6.134, "c": 4.919}, "sites": [["Ti", "8h", 0.1537, 0.6537, 0], ["Si", "4a", 0, 0, 0.25]], "relaxed_in": "r²SCAN", "starting_structure": "a calculated one, made by putting other elements into a structure from the Materials Project or the Crystallography Open Database and relaxing it with the learned potential PET-OMat", "slab": {"atoms": 30, "thickness_A": 15.3, "surface_cell": {"a": 4.92, "b": 6.13, "gamma": 90.0}}}, "values": {"surface_energy_J_per_m2": 2.86, "work_function_eV": 2.94, "tensile_surface_stress_averaged_over_directions_N_per_m": 0.1, "outer_atoms_move_out_from_slab_middle_A": {"Ti": -0.18}}, "ground_state": {"method": "r²SCAN", "program": "dft", "energy_above_hull_meV_per_atom": 0, "magnetic_order": "none"}, "notes_on_the_results": {"notes": ["Another cut of this face gives 2.83 J/m²."]}, "run_times": {"this_property": ["The learned potential PET-OMat, first guess at the structure, which DFT may not use (6 atoms): 7 s on 4 vCPUs (Intel Xeon).", "The learned potential PET-OMat, screening and relaxations of candidate slabs, 3 runs (at most 112 atoms): from 38 s (1 face) to 2.3 min (14 faces) on 16 vCPUs (AMD EPYC), summing to 3.7 min.", "r²SCAN relaxation in a fixed cell (24 atoms, 64 k-points, cell with vacuum, 5 steps): 4 s on one H100 GPU.", "r²SCAN relaxation in a fixed cell (24 atoms, 64 k-points, cell with vacuum, 5 steps): 2.5 min on 4 vCPUs (AMD EPYC 7R43).", "r²SCAN single point, 4 runs: from 21 s (6 atoms, 1,815 k-points) to 4.7 min (24 atoms, 121 k-points, cell with vacuum) on 4 vCPUs, summing to 8.3 min.", "r²SCAN relaxation in a fixed cell, 2 runs (cell with vacuum): 26 s (30 atoms, 48 k-points, 4 steps) and 74 s (60 atoms, 24 k-points, 5 steps) on 16 vCPUs (AMD EPYC).", "r²SCAN single point, 3 runs: from 17 s (12 atoms, 1,210 k-points) to 72 s (60 atoms, 55 k-points, cell with vacuum) on 16 vCPUs (AMD EPYC), summing to 1.9 min.", "r²SCAN single point (6 atoms, 2,178 k-points): 29 s on 4 vCPUs (AMD EPYC).", "Together these used 2.7 vCPU-hours and 4 s of an H100.", "These runs were for 4 cuts of its faces together."]}}